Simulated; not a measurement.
{"formula": "Ca2BiF", "space_group": "P2_1/c", "property": "point defect", "of": {"defect": "Ca vacancy", "site": ["Ca", "4e", 0.0428, 0.2398, 0.3807]}, "method": {"name": "HSE06 supercell at one k-point, with the atoms held where r²SCAN+rVV10 left them after a search in PBEsol, and corrected for its size", "program": "VASP 6.6.1, with our DFT code for the band gap and the permittivities, and pydefect 0.10.1 for the correction", "known_error": "This sort of defect wasn't checked systematically, but donors' levels deeper than 0.1 eV were 0.3 eV from measured ones on average, and anion vacancies' 0.5 eV; it binds localised holes less deeply than our study in r²SCAN, by up to 2 eV in the widest gaps."}, "notes": ["Charges from +4 to −2 were calculated, in a supercell of 48 atoms whose images lie 9.7 Å apart. There, at one mean-value k-point, away from Γ, VASP relaxed 32 defect structures with PBEsol, and then, with r²SCAN+rVV10, the best at each charge that the defect held. A relaxation stops, often at its first step in the second functional, once it is predicted to gain under 4 meV more in the first or 8 meV in the second, and that gain is counted. One that runs out of steps may have up to 50 meV left. The size correction (after Kumagai and Oba) uses a static permittivity of 13 to 29 by axis. Of two sites it is on the one that is lowest at a charge of −2, by 0.64 eV in PBEsol. Its other charges were started only there, and on another site its levels may differ.", "The remaining notes are on the crystal's structure and ground state.", "Without spin–orbit coupling, the gap in r²SCAN+rVV10 of a compound of Pb, Bi or Po can be far wider than the real one, as it is in PbTe and Bi₂Te₃.", "With spin–orbit coupling a gap in r²SCAN+rVV10 is usually too narrow, so it needn't be nearer the real one than the gap without."], "caution": "Some of these results are doubtful; see the notes after them.", "structure": {"cell": {"a": 9.001, "b": 6.67, "c": 7.064, "beta": 101.91}, "sites": [["Ca", "4e", 0.0428, 0.2398, 0.3807], ["Ca", "4e", 0.3574, 0.5064, 0.2185], ["Bi", "4e", 0.2821, 0.5113, 0.688], ["F", "4e", 0.0993, 0.0449, 0.6561]], "relaxed_in": "r²SCAN+rVV10", "starting_structure": "a calculated one from the Alexandria database"}, "values": {"host_band_gap_eV": 1.56}, "ground_state": {"method": "r²SCAN+rVV10", "program": "our DFT code", "energy_above_hull_meV_per_atom": 18, "magnetic_order": "none"}, "notes_on_the_results": {"notes": ["VASP then ran HSE06 on two of the defect's structures and on the perfect cell, with the atoms held. Those are the states that were stable in r²SCAN or might become so, and the hybrid hasn't tested any other charge. The valence-band top is the perfect cell's highest level, moved by r²SCAN's step from its k-point to the true top, and the gap of 1.6 eV is HSE06's by our DFT code. These values leave out spin–orbit coupling, which narrows the ground state's gap by 0.42 eV.", "As the Fermi level rises through the gap, the defect's charge seems to go from 0 to −1, then −2. (0/−1) isn't settled: at a charge of 0, a further hole may well be held like the one before it, but this method can't show by how much. (−1/−2) isn't settled: at a charge of −1, the study in r²SCAN, with self-interaction taken out, traps its hole, and the hybrid binds it less than that study does, and by under 0.6 eV if at all, on a structure from that study. It isn't known whether the defect can turn positive.", "Counting from the valence-band top, the study from r²SCAN+rVV10's energies, in the same gap, has (0/−1) not settled; (−1/−2) at 0.33 eV. That study's energy at a charge of −1 isn't plain r²SCAN's, whose self-interaction tends to spread a carrier. The trapped hole's energy is taken from its orbital, as calculated in the same structure without that carrier.", "At a charge of −2, its 3 nearest F (at first 2.27 to 2.31 Å away) move about 0.15 Å outwards.", "With self-interaction taken out, the study in r²SCAN traps a hole 0.33 eV from the valence-band top, at a charge of −1. Methods can differ by half an eV or more on such a carrier, even on one structure.", "At a charge of +2 and 0 at least one starting structure didn't settle, or rearranged the whole cell, and is left out. At a charge of 0 or above, the vacancy's holes can bond the anions around it in many ways. So further starting structures brought those anions together, or moved one towards the empty site. The most promising new structures, if any, were also relaxed in r²SCAN+rVV10, and count where it finds them clearly lower. A still lower one isn't ruled out.", "These further numbers aren't settled. A state at a charge of −1 isn't counted, since a carrier is bound less than in r²SCAN with its self-interaction taken out. If it is counted, then by HSE06's own states, at −1 and −2, (−1/−2) lies 0.11 eV above the valence-band top. The energy of so spread a hole depends on the cell. At its one k-point, the perfect crystal's highest filled level lies 0.36 eV below the valence-band top, and the hole gains up to 0.11 eV by exchange with itself."]}, "run_times": {"this_property": ["Our DFT code, r²SCAN single point (16 atoms, 24 k-points): 14 s on 4 vCPUs (AMD EPYC).", "Our DFT code, r²SCAN single point (16 atoms, 90 k-points): 11 s on 16 vCPUs (AMD EPYC).", "Our DFT code, r²SCAN single point with band energies (16 atoms, 24 k-points, bands at 74 k-points): 17 s on 16 vCPUs (AMD EPYC).", "Our DFT code, r²SCAN single point with band energies, 3 runs (16 atoms): from 17 s (24 k-points, bands at 10 k-points) to 24 s (24 k-points, bands at 22 k-points) on 4 vCPUs (AMD EPYC), summing to 62 s.", "Our DFT code, HSE06 single point with band energies (16 atoms, 40 k-points, bands at 2 k-points): 2.1 min on 32 vCPUs (AMD EPYC).", "Our DFT code, r²SCAN DFPT Γ-point phonons, permittivity and Born charges with their ground state (16 atoms, 36 k-points, 100-point k-mesh for the density and further k-points of its own for the field's response): 2.0 min on 16 vCPUs (AMD EPYC).", "pydefect, finite-size charge corrections, 36 runs: 2 to 7 s each on 4 vCPUs, summing to 1.8 min.", "Its runs, timed or not, include those on the perfect crystal, and the semilocal search for the defect's structures."]}}